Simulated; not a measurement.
{"material": "amorphous SiO₂/largely crystalline HfO₂ with an oxide layer of 50% Ce and 50% Nb", "family": "dipole layers between amorphous silica and largely crystalline hafnia", "design": {"dopant": "Nb", "codopant": "Ce", "share": 50}, "added_cations_1e14_per_cm2": {"Ce": 3.63, "Nb": 3.63}, "method": "Learned potentials made this structure. NEP89 quenched the two films, and PET-MAD relaxed them, and then, with every mass set to 25 u, melted the middle of the stack at 5000 K, held it at 3200 K for 4.5 ps, cooled it to 1400 K in 9 ps and then to 100 K, and relaxed it. r²SCAN at 500 eV (PAW, Γ point, dipole correction) then relaxed it for up to 12 steps, towards 0.12 eV/Å. Atoms tagged 0 stayed where the potentials put them, and those tagged 2 moved as one body. The undoped stacks' and crystalline oxides' values were calculated beforehand in the DFT code, with the same PAW files. A threshold shift is the vacuum step of a blank, which is the same stack with a layer of HfO₂, less this stack's.", "check_against_measurements": "This method missed its check: for six elements, differences between mean shifts were 0.32 V off, where 0.25 was allowed and predicting no change gives 0.44. That supports a large change's direction, and not its size. The other quantities are unchecked. No measured shift was compared for Ce. No measured shift was compared for Nb.", "limits": "There is no silicon channel, gate metal or fixed charge, and the layer was put at the interface by hand. The potentials have no explicit long-range electrostatics. PET-MAD's energies favour large dipoles more than r²SCAN's do, so it probably exaggerates differences between layers. The slab's free faces can set its gap. The melt's height is fixed by an assumed volume for each oxide, which the added thickness mostly repeats.", "note": "This is one small glass. Its step scatters from glass to glass by 0.6 to 1.2 V, depending on the layer, so only the mean of many is a prediction. A state's shares are as the DFT code divides it among the atoms, and another division would give other shares.", "zero_of_the_shifts": "The blank only adds HfO₂ to HfO₂, which should shift nothing, yet its vacuum step lies 0.26 ± 0.05 V from that of the stack with no layer, for an unknown cause. So the zero of these shifts is unsure by about that much, and those from the blank were mostly more negative than the measured ones.", "threshold_shift_of_all_cells_V": {"mean": -0.477, "standard_error": 0.052, "cells": 123, "mean_from_the_stack_with_no_layer": -0.204}, "r2SCAN": {"vacuum_step_hafnia_less_silica_eV": -1.535, "slab_gap_eV": 1.614, "highest_filled_state_shares": {"Si": 0.01, "O": 0.93, "Hf": 0.01, "Nb": 0.02, "Ce": 0.03}, "lowest_empty_state_shares": {"Si": 0.0, "O": 0.05, "Hf": 0.0, "Nb": 0.0, "Ce": 0.94}, "threshold_shift_V": -0.297, "largest_force_left_eV_per_angstrom": 0.925, "dopants": {"Ce": {"effective_coordination_number": 6.26, "oxygen_bond_angstrom": 2.285, "share_of_its_oxygens_on_Si": 0.29, "share_of_its_oxygens_on_Hf": 0.46}, "Nb": {"effective_coordination_number": 4.84, "oxygen_bond_angstrom": 1.944, "share_of_its_oxygens_on_Si": 0.16, "share_of_its_oxygens_on_Hf": 0.58}}, "Si_O_Si_bridges": 44, "oxygens_on_one_Si": 9, "O_O_bonds": 0}, "structure_from_the_learned_potentials": {"cell_angstrom": [10.5, 10.5, 30.0], "elements": "Si O O O O Si O Si O O O O O O O O Si O O O O Si Si O Si Si Si Si O O O O O O O O O Si O O O Si Si O O O Si O Si Si Si Si O O Si O O O O O O O Si Si O O Si Si O Si O O Hf O O O Hf O O Hf O Hf Hf Hf O O O Hf Hf Hf O O O O O O O O O O O Hf O Hf Hf O O O Hf Hf O Hf O Hf O O O O O Hf Hf O O O O O Hf O O O O Hf Hf O Hf O O O O O O O Hf Hf Nb O Nb O O Ce O O O O Ce O O O O O O Nb O Nb O O Ce O O Ce", "tags": "11111001100110100000000001110111011111111100100110011011011010110000000121211111112121121212121212212222112111111121222221222111221221112222122211111111111111111111111111", "positions_angstrom": [[1.559, 9.267, 11.474], [5.958, 3.603, 11.304], [8.29, 9.843, 13.211], [2.013, 7.776, 11.139], [4.055, 0.294, 10.488], [8.188, 0.898, 7.053], [1.486, 5.811, 5.404], [3.396, 0.893, 11.84], [0.061, 6.067, 11.96], [5.612, 6.841, 7.4], [10.018, 4.666, 8.663], [8.379, 3.238, 10.28], [9.292, 5.289, 14.217], [2.063, 1.444, 8.024], [8.769, 9.036, 10.628], [3.98, 1.221, 6.075], [5.26, 0.381, 6.646], [0.76, 6.857, 7.719], [5.217, 0.581, 8.247], [10.128, 4.132, 6.157], [8.543, 2.496, 7.38], [6.962, 6.324, 8.199], [1.515, 7.2, 6.313], [6.756, 0.891, 6.241], [4.861, 9.972, 9.355], [1.575, 6.236, 11.469], [9.663, 2.394, 10.838], [8.281, 0.942, 13.03], [9.312, 0.175, 6.079], [2.161, 1.932, 11.78], [8.017, 5.172, 11.894], [2.557, 5.731, 12.672], [3.102, 7.544, 6.527], [0.211, 9.133, 12.378], [4.459, 1.747, 12.676], [2.682, 10.004, 12.462], [6.247, 9.411, 9.988], [1.846, 3.643, 15.765], [1.435, 10.213, 10.186], [10.468, 1.78, 9.55], [6.732, 5.409, 9.56], [5.825, 2.614, 12.6], [1.259, 4.335, 6.117], [4.125, 8.691, 8.662], [1.648, 5.552, 9.993], [7.865, 5.227, 7.334], [2.407, 1.551, 6.394], [8.634, 7.451, 12.803], [9.152, 5.927, 12.755], [0.943, 5.465, 8.54], [9.067, 4.085, 7.412], [7.736, 9.158, 9.39], [6.886, 1.436, 12.436], [0.387, 9.993, 7.943], [9.081, 8.86, 12.219], [9.24, 1.11, 11.719], [1.448, 0.438, 5.698], [0.677, 1.058, 13.826], [7.095, 5.42, 16.398], [7.754, 7.709, 8.632], [0.044, 3.183, 11.987], [8.077, 10.421, 8.398], [7.268, 4.38, 10.723], [1.123, 2.393, 12.976], [0.643, 8.482, 5.76], [5.111, 9.277, 6.322], [0.287, 9.986, 6.32], [4.492, 8.036, 7.205], [2.027, 2.975, 5.66], [0.948, 0.635, 8.944], [1.867, 4.512, 7.62], [1.721, 3.366, 14.117], [8.43, 9.865, 23.058], [8.68, 6.366, 20.917], [4.549, 9.858, 24.544], [5.954, 9.759, 20.513], [10.136, 1.145, 20.49], [4.884, 6.045, 14.393], [2.462, 2.597, 16.973], [5.571, 4.374, 15.543], [6.029, 6.414, 20.69], [4.764, 8.018, 20.54], [0.595, 1.103, 24.154], [2.138, 9.934, 19.236], [7.314, 1.116, 22.774], [0.68, 6.402, 20.272], [8.683, 4.726, 18.955], [5.846, 1.111, 24.168], [7.376, 6.305, 19.233], [3.187, 6.349, 23.063], [5.925, 7.98, 18.565], [1.74, 9.851, 24.582], [8.838, 1.122, 18.926], [4.549, 6.352, 24.545], [3.538, 6.348, 20.988], [1.741, 6.348, 24.582], [1.059, 1.123, 18.988], [6.994, 6.364, 24.596], [1.744, 2.85, 24.581], [0.696, 9.81, 20.731], [4.599, 4.608, 22.58], [0.597, 8.101, 24.159], [4.595, 1.106, 22.582], [0.596, 4.601, 24.158], [2.184, 2.875, 19.142], [6.325, 1.154, 18.897], [4.552, 2.86, 24.537], [3.519, 4.293, 15.467], [7.406, 2.929, 19.173], [10.047, 8.1, 20.442], [3.352, 4.616, 18.908], [4.915, 1.114, 20.448], [0.792, 4.355, 18.651], [10.1, 4.63, 20.419], [9.842, 1.115, 22.571], [3.431, 2.82, 20.844], [9.846, 8.11, 22.575], [4.599, 8.1, 22.586], [9.799, 9.864, 24.529], [5.846, 4.611, 24.17], [8.432, 6.364, 23.063], [8.56, 8.083, 19.0], [7.317, 8.113, 22.778], [6.995, 2.862, 24.59], [6.992, 9.862, 24.587], [8.659, 9.906, 20.86], [4.727, 4.636, 20.432], [3.775, 6.924, 16.621], [2.068, 1.101, 22.766], [9.8, 6.359, 24.536], [8.68, 2.884, 20.852], [8.43, 2.865, 23.059], [3.185, 9.852, 23.065], [3.624, 1.119, 18.811], [7.506, 9.974, 19.127], [3.424, 9.91, 20.885], [9.844, 4.613, 22.574], [2.072, 8.1, 22.773], [7.317, 4.618, 22.779], [2.068, 4.6, 22.768], [3.376, 8.11, 19.027], [9.802, 2.861, 24.531], [5.848, 8.108, 24.172], [3.185, 2.852, 23.06], [9.853, 8.612, 17.015], [2.525, 7.876, 14.548], [4.06, 1.128, 16.689], [0.703, 8.501, 18.58], [8.555, 1.635, 14.446], [9.293, 1.415, 16.428], [5.287, 10.031, 16.67], [3.276, 0.767, 15.104], [6.085, 3.478, 13.925], [8.043, 2.942, 17.131], [1.834, 6.197, 18.247], [0.18, 3.159, 16.135], [1.509, 5.307, 16.003], [10.303, 8.334, 15.279], [0.732, 2.919, 20.693], [0.347, 10.322, 16.652], [5.936, 2.873, 20.687], [3.083, 6.075, 14.51], [5.229, 2.517, 16.48], [4.415, 8.468, 17.352], [8.303, 9.746, 17.104], [10.008, 6.661, 17.329], [1.527, 9.797, 14.771], [2.866, 9.685, 17.209], [6.165, 4.629, 18.921], [9.202, 4.912, 16.298]]}, "structure_after_r2SCAN": {"cell_angstrom": [10.5, 10.5, 30.0], "elements": "Si O O O O Si O Si O O O O O O O O Si O O O O Si Si O Si Si Si Si O O O O O O O O O Si O O O Si Si O O O Si O Si Si Si Si O O Si O O O O O O O Si Si O O Si Si O Si O O Hf O O O Hf O O Hf O Hf Hf Hf O O O Hf Hf Hf O O O O O O O O O O O Hf O Hf Hf O O O Hf Hf O Hf O Hf O O O O O Hf Hf O O O O O Hf O O O O Hf Hf O Hf O O O O O O O Hf Hf Nb O Nb O O Ce O O O O Ce O O O O O O Nb O Nb O O Ce O O Ce", "tags": "11111001100110100000000001110111011111111100100110011011011010110000000121211111112121121212121212212222112111111121222221222111221221112222122211111111111111111111111111", "positions_angstrom": [[1.548, 9.28, 11.422], [5.924, 3.637, 11.293], [8.265, 9.931, 13.096], [2.02, 7.819, 11.048], [4.042, 0.3, 10.481], [8.188, 0.898, 7.053], [1.486, 5.811, 5.404], [3.292, 0.973, 11.75], [0.064, 6.151, 11.909], [5.612, 6.841, 7.4], [10.018, 4.666, 8.663], [8.22, 3.284, 10.013], [9.118, 5.272, 13.986], [2.063, 1.444, 8.024], [8.804, 9.053, 10.564], [3.98, 1.221, 6.075], [5.26, 0.381, 6.646], [0.76, 6.857, 7.719], [5.217, 0.581, 8.247], [10.128, 4.132, 6.157], [8.543, 2.496, 7.38], [6.962, 6.324, 8.199], [1.515, 7.2, 6.313], [6.756, 0.891, 6.241], [4.861, 9.972, 9.355], [1.59, 6.29, 11.431], [9.473, 2.418, 10.59], [8.044, 0.987, 12.758], [9.312, 0.175, 6.079], [1.991, 1.918, 11.551], [8.039, 5.234, 11.634], [2.562, 5.927, 12.683], [3.102, 7.544, 6.527], [0.194, 9.121, 12.321], [4.21, 1.989, 12.573], [2.617, 10.068, 12.411], [6.249, 9.414, 9.992], [1.608, 3.757, 15.398], [1.422, 10.222, 10.159], [10.389, 1.762, 9.42], [6.567, 5.427, 9.499], [5.664, 2.692, 12.597], [1.259, 4.335, 6.117], [4.125, 8.691, 8.662], [1.659, 5.552, 9.989], [7.865, 5.227, 7.334], [2.407, 1.551, 6.394], [8.545, 7.491, 12.69], [9.098, 5.982, 12.559], [0.943, 5.465, 8.54], [9.067, 4.085, 7.412], [7.726, 9.163, 9.365], [6.532, 1.339, 12.426], [0.387, 9.993, 7.943], [9.057, 8.892, 12.15], [8.864, 1.164, 11.388], [1.448, 0.438, 5.698], [0.392, 1.101, 13.509], [6.97, 5.99, 16.353], [7.754, 7.709, 8.632], [-0.162, 3.184, 11.744], [8.077, 10.421, 8.398], [7.168, 4.397, 10.6], [0.929, 2.411, 12.706], [0.643, 8.482, 5.76], [5.111, 9.277, 6.322], [0.287, 9.986, 6.32], [4.492, 8.036, 7.205], [2.027, 2.975, 5.66], [0.948, 0.635, 8.944], [1.867, 4.512, 7.62], [1.559, 3.42, 13.79], [7.964, 10.033, 22.501], [8.267, 6.548, 20.388], [4.083, 10.026, 23.988], [5.494, 9.908, 20.049], [9.615, 1.316, 19.942], [5.005, 6.167, 14.404], [2.146, 2.735, 16.602], [5.544, 4.421, 15.648], [5.522, 6.513, 19.799], [4.34, 8.164, 19.958], [0.129, 1.271, 23.598], [1.651, 10.116, 18.794], [6.848, 1.284, 22.218], [0.244, 6.56, 19.82], [8.162, 4.826, 18.468], [5.38, 1.279, 23.612], [6.899, 6.415, 18.258], [2.721, 6.517, 22.507], [5.443, 8.381, 17.947], [1.274, 10.019, 24.026], [8.322, 1.346, 18.316], [4.083, 6.52, 23.989], [3.074, 6.523, 20.397], [1.275, 6.516, 24.026], [0.545, 1.288, 18.463], [6.528, 6.532, 24.04], [1.278, 3.018, 24.025], [0.204, 9.992, 20.247], [4.133, 4.776, 22.024], [0.131, 8.27, 23.603], [4.129, 1.274, 22.026], [0.13, 4.769, 23.602], [1.672, 3.01, 18.697], [5.827, 1.25, 18.377], [4.086, 3.028, 23.981], [3.424, 4.419, 15.234], [6.917, 3.036, 18.595], [9.542, 8.226, 19.922], [2.838, 4.716, 18.446], [4.448, 1.259, 19.947], [0.274, 4.506, 18.158], [9.589, 4.82, 19.918], [9.376, 1.283, 22.014], [2.969, 2.944, 20.328], [9.38, 8.278, 22.019], [4.133, 8.269, 22.029], [9.333, 10.033, 23.972], [5.38, 4.779, 23.614], [7.966, 6.532, 22.507], [8.096, 8.206, 18.386], [6.851, 8.281, 22.221], [6.529, 3.03, 24.034], [6.526, 10.03, 24.031], [8.166, 10.058, 20.247], [4.286, 4.8, 19.829], [3.544, 6.672, 16.608], [1.602, 1.269, 22.21], [9.334, 6.527, 23.98], [8.183, 3.001, 20.307], [7.964, 3.033, 22.503], [2.719, 10.02, 22.509], [3.134, 1.214, 18.36], [6.951, 10.058, 18.565], [2.964, 10.081, 20.383], [9.378, 4.781, 22.018], [1.607, 8.268, 22.217], [6.851, 4.786, 22.223], [1.603, 4.768, 22.212], [2.936, 8.361, 18.48], [9.336, 3.029, 23.974], [5.382, 8.276, 23.616], [2.719, 3.021, 22.504], [9.429, 8.73, 16.576], [2.879, 8.187, 14.757], [3.672, 1.241, 16.308], [0.25, 8.687, 18.128], [8.356, 1.879, 14.04], [8.885, 1.529, 15.997], [4.813, 10.112, 16.065], [2.864, 1.03, 14.704], [5.935, 3.563, 13.916], [7.476, 3.268, 16.477], [1.482, 6.37, 17.933], [-0.09, 3.201, 15.73], [1.257, 5.373, 15.677], [10.128, 8.326, 14.941], [0.23, 3.076, 20.207], [-0.107, 10.443, 16.245], [5.48, 3.081, 20.081], [3.229, 6.242, 14.495], [4.923, 2.522, 16.184], [3.88, 8.588, 16.717], [7.876, 9.899, 16.529], [9.759, 6.787, 17.018], [1.322, 9.921, 14.548], [2.382, 9.875, 16.717], [5.568, 4.623, 18.025], [9.178, 4.997, 16.044]]}, "run_times": ["melt and quench of 2 cells with the learned potential PET-MAD, 64 runs (170 atoms): 2,594 to 6,460 s each on 4 vCPUs (AMD EPYC, Intel Xeon).", "r²SCAN relaxation, 128 runs (170 atoms): 470 to 13,228 s each on 16 vCPUs (AMD EPYC, Intel Xeon).", "HSE06 single point, 4 runs (170 atoms): 803 to 1,091 s each on 16 vCPUs (AMD EPYC)."]}